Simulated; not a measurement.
{"film": "amorphous InGaZnO₄", "defect": "an oxygen vacancy", "method": "Plane-wave PAW DFT in VASP 6.6.1, with the potentials In_d, Ga_d_GW, Zn, O and H, at 450 eV, in a periodic amorphous cell of about 72 metal atoms, made self-consistent at the one k-point (¼, ¼, ¼). Each run begins with a rough one in PBEsol, which in a charged cell gives a BRMIX warning, as it starts from neutral atoms. Every run is a single point at a structure that r²SCAN relaxed in our DFT code, in a cell that a learned potential had quenched. A defect's structure is a minimum from a search about one site. It needn't be the lowest there, nor its charge the stable one. The cell has one defect for about 100 O, and a uniform background cancels any charge. Its O are matched to the perfect film's by the least movement, which also names any vacant site, and a distance from the defect is from the nearest of that site and its H. r²SCAN and LAK are meta-GGAs, and HSE06 is a screened hybrid. A quadrupole coupling, as NMR sees it, is C_Q = eQV_zz/h, where V_zz is the largest principal value in size of the electric field gradient at the nucleus, with the atoms at rest and no spin. η is that tensor's asymmetry, from 0 to 1, and near 1 the sign of C_Q means little. Q is 2.85783 for ²H, −25.58 for ¹⁷O, 772 for ¹¹⁵In, 107 for ⁷¹Ga and 122 for ⁶⁷Zn, in mb (Pyykkö, Mol. Phys. 116, 1328, 2018), the last good to 8%. The cores are frozen, so their polarisation is left out. The atoms described are any H, any hydroxyl's O, the nearest metal to any H on metal and, where electrons are trapped, the nearby metal or pair of metals whose spheres gain most s electrons in r²SCAN. Beside an H, those must also match the metals that hold the electrons in our DFT code. If that leaves no O or no metal, the most changed one is added, which is that within 4 Å whose 1s level the defect moves most, up or down. In, Ga and Zn count as bonded to O within 2.65, 2.35 and 2.5 Å, and to H within 2.45, 2.2 and 2.25, and H to O within 1.3.", "film's_making": "The film is modelled by 8 cubic, periodic and stoichiometric cells of 168 atoms, with no surface and no hydrogen of their own. A learned potential cooled each from a melt, at 10 K/ps from 1,900 to 700 K, at no pressure. r²SCAN relaxed the cells to zero pressure, though a cube keeps a shear stress of about 1 GPa, and aged them: it put a vacancy (neutral, and +2) or a proton at each O, or a hydride beside each metal atom, relaxed, undid that and relaxed again, and kept any form that was over 0.04 eV lower with no O–O or metal–metal bond. A wider search can still find lower ones. A sputtered or ALD film isn't made so, and its structure may differ.", "known_errors": "Against PySCF's r²SCAN with all electrons in 11 small molecules, the gradients at In, Ga and Zn were on average 10 to 12% too small with the usual potentials, and 2 to 4% with semicore ones, which free the next s and p shells. With either they were about 4% too small at O, and 3% too large at H. In four cells of amorphous InGaZnO₄, semicore potentials raised In's by 10%, Ga's by 9% and Zn's by 4%. No value here is corrected for that. In five defects' cells with the usual potentials, a cutoff of 600 eV or four k-points moved an element's in r²SCAN by under 1% on average. No larger cell was tried, and no second code has repeated a film.", "lab_check": "Against seven measured couplings of Zn, Ga and O in crystalline oxides and hydroxides, r²SCAN's median miss was 20%, which misses our bar of 15%, LAK's 20% and HSE06's 18%. r²SCAN's were 20 to 26% too small at three Ga, 43% at the one Zn, and up to 17% too large at three O. With semicore potentials, which we tried afterwards, its median miss was 18%. We found none at In or H, or in a film.", "series": "Quadrupole couplings: oxygen vacancies in amorphous InGaZnO₄", "cell": {"name": "cell 6, site 119", "atoms_with_no_defect": "In24 Ga24 Zn24 O96", "side_Å": 12.75, "film's_density_g/cm³": 5.84}, "charge": "+2", "metals_about_the_vacant_site_in_the_perfect_film": "In2Zn", "atoms_within_4_Å_of_the_defect_or_described_below,_by_their_numbers_in_this_cell,_xyz_in_Å": "the vacant site: 0.00 0.00 0.00; Zn 51: -0.49 -2.08 -0.09; In 5: 0.24 0.47 2.18; O 99: -0.13 -1.55 1.81; O 122: -1.62 1.62 -0.78; In 17: 0.23 1.75 -1.67; O 118: 1.97 1.52 -0.52; O 75: 0.81 -2.04 -1.47; O 77: -2.34 -1.29 -0.69; O 130: -1.67 1.45 1.95; Ga 25: -2.98 0.45 -0.80; O 85: 1.24 2.21 2.12; Ga 47: -1.55 2.89 0.77; O 121: 0.05 3.41 0.03; O 111: 0.77 0.88 -3.45; Ga 37: 1.94 3.07 0.58; Ga 27: 1.46 -2.54 2.39; Ga 45: 2.75 -2.53 -0.81; O 112: 1.96 -3.25 0.71; O 114: 2.73 -1.19 2.53; O 150: 3.45 -1.02 -1.66", "nuclei": [{"nucleus": "¹⁷O of atom 118", "is": "the most changed O within 4 Å", "neighbours_(and_how_many_O_each_metal_has)": "Ga at 1.90 Å (5 O), In at 2.09 Å (6 O), In at 2.10 Å (5 O)", "from_the_defect_Å": 2.55, "in_the_perfect_film": "Ga at 1.86 Å (5 O), In at 2.02 Å (6 O), In at 2.11 Å (6 O)", "moved_from_there_Å": 0.33, "in_the_perfect_film_in_r²SCAN": {"C_Q_MHz": 5.87, "η": 0.46}, "C_Q_MHz": {"r²SCAN": 4.28, "LAK": 3.9, "HSE06": 4.58}, "η": {"r²SCAN": 0.83, "LAK": 0.86, "HSE06": 0.82}}, {"nucleus": "¹¹⁵In of atom 5", "is": "the most changed metal within 4 Å", "neighbours": "O at 2.00, 2.07, 2.09 and 2.16 Å; nearest metal Zn at 3.13 Å", "from_the_defect_Å": 2.24, "in_the_perfect_film": "O at 2.04, 2.07, 2.12, 2.20 and 2.33 Å; nearest metal Zn at 3.24 Å", "moved_from_there_Å": 0.23, "in_the_perfect_film_in_r²SCAN": {"C_Q_MHz": 294, "η": 0.84}, "C_Q_MHz": {"r²SCAN": -325, "LAK": -320, "HSE06": -351}, "η": {"r²SCAN": 0.46, "LAK": 0.46, "HSE06": 0.44}}], "other_atoms_within_4_Å": {"columns": "the atom (and its neighbours), its distance from the defect in Å, C_Q in MHz in the perfect film in r²SCAN, the same here in r²SCAN, LAK and HSE06, and η here in r²SCAN", "rows": ["Zn 51 (4 O, was 5 O) 2.14 28.9 -20.9 21.3 -21.7 0.99", "O 99 (InGaZn, was In3GaZn) 2.39 1.03 3.12 2.87 3.28 0.69", "O 122 (InGa2) 2.42 4.33 5.08 4.69 5.32 0.68", "In 17 (5 O, was 6 O) 2.43 175 222 218 234 0.81", "O 75 (Ga2Zn) 2.64 4.79 4.44 4.14 4.60 0.39", "O 77 (InGa2Zn) 2.76 -2.36 2.21 2.05 2.33 0.49", "O 130 (InGaZn2) 2.95 -2.88 3.48 3.32 3.58 0.46", "Ga 25 (4 O) 3.11 -18.4 -12.8 -12.7 -13.2 0.30", "O 85 (InGaZn) 3.30 4.94 6.13 5.77 6.35 0.72", "Ga 47 (5 O) 3.37 -8.2 -10.3 -10.6 -10.7 0.99", "O 121 (In2Ga2) 3.41 3.35 2.86 2.67 2.98 0.90", "O 111 (In2Zn) 3.65 3.94 4.05 3.69 4.26 0.62", "Ga 37 (5 O) 3.68 13.0 15.6 15.8 16.1 0.05", "Ga 27 (5 O) 3.78 21.8 21.2 21.6 22.0 0.22", "Ga 45 (5 O) 3.82 -21.9 -25.6 -25.9 -26.5 0.52", "O 112 (InGa2) 3.86 5.72 5.41 5.14 5.60 0.57", "O 114 (GaZn2) 3.90 -3.24 -2.78 -2.55 -2.96 0.81", "O 150 (In2Ga2) 3.97 -3.30 -3.34 -3.18 -3.48 0.45"]}, "run_times": ["r²SCAN ground state, with core levels and field gradients, in VASP, 2 runs (167 to 168 atoms): 497 to 706 s each on 16 vCPUs (AMD EPYC, Intel Xeon).", "LAK ground state, with core levels and field gradients, in VASP (167 atoms): 882 s on 16 vCPUs (AMD EPYC).", "HSE06 ground state, with core levels and field gradients, in VASP (167 atoms): 3,387 s on 16 vCPUs (AMD EPYC)."]}